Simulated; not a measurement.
{"formula": "Ba2As2O7", "space_group": "P-1", "property": "large polarons", "method": {"name": "r²SCAN, by Fröhlich's model and Feynman's solution of it, from the band masses, the Born charges and the vibrations at Γ", "program": "dft", "known_error": "In our tests on six simple semiconductors and halides, the electrons' coupling lay within 20% of the value that follows from measurements in five (listed by Devreese, arXiv:cond-mat/0004497) and was half of it in CuCl (whose measured phonon we took from memory), and holes, edges of d or f bands and compounds of Pb, Bi or Po weren't tested."}, "notes": ["Spin–orbit coupling is left out. Where an edge is made of the levels of As, other than s levels, it can change that carrier's mass severalfold, and the other values change with the mass.", "Masses are in electron masses, at the polar phonons' energy from each band edge, and α is the Fröhlich coupling. The model leaves out short-range forces, which can trap a carrier whatever its α.", "Here k is in the reciprocal vectors of the cell that is given.", "The remaining notes are on the crystal's structure and ground state.", "The gap in r²SCAN is typically 20 to 30% too narrow, by our tests."], "caution": "Some of these results are doubtful; see the notes after them.", "structure": {"cell": {"a": 7.419, "b": 7.428, "c": 13.404, "alpha": 86.84, "beta": 82.93, "gamma": 89.55}, "sites": [["Ba", "2i", 0.1249, 0.1494, 0.3615], ["Ba", "2i", 0.2667, 0.2637, 0.6524], ["Ba", "2i", 0.2848, 0.8294, 0.8606], ["Ba", "2i", 0.3334, 0.5864, 0.1565], ["As", "2i", 0.1936, 0.3408, 0.9135], ["As", "2i", 0.2014, 0.0743, 0.1075], ["As", "2i", 0.2012, 0.6826, 0.4105], ["As", "2i", 0.3995, 0.7323, 0.6044], ["O", "2i", 0.025, 0.0139, 0.1925], ["O", "2i", 0.0237, 0.8156, 0.4474], ["O", "2i", 0.0318, 0.4262, 0.8502], ["O", "2i", 0.0868, 0.2072, 0.019], ["O", "2i", 0.1324, 0.5069, 0.3535], ["O", "2i", 0.2553, 0.8939, 0.6461], ["O", "2i", 0.285, 0.5986, 0.5234], ["O", "2i", 0.3047, 0.9036, 0.0495], ["O", "2i", 0.319, 0.4993, 0.9573], ["O", "2i", 0.3343, 0.2017, 0.846], ["O", "2i", 0.3388, 0.21, 0.1601], ["O", "2i", 0.3619, 0.802, 0.3381], ["O", "2i", 0.4075, 0.1992, 0.4615], ["O", "2i", 0.422, 0.5827, 0.7006]], "relaxed_in": "r²SCAN", "starting_structure": "a calculated one from the Materials Project"}, "values": {"electron_frohlich_coupling": 3.16, "electron_polaron_binding_meV": 131, "electron_polaron_mass_m_e": 0.98, "hole_frohlich_coupling": 19.6, "hole_polaron_binding_meV": null, "hole_polaron_mass_m_e": null, "mean_longitudinal_polar_phonon_meV": 40}, "ground_state": {"method": "r²SCAN", "program": "dft", "energy_above_hull_meV_per_atom": 0, "magnetic_order": "none"}, "notes_on_the_results": {"notes": ["ε∞ is 2.99 and ε₀ is 9.22, and 1/ε∞ − 1/ε₀, as a mean over directions, is 0.226. The longitudinal polar modes that screen most lie between 17 and 113 meV. One mean stands for them only roughly.", "Electrons, at Γ: the conductivity mass is 0.50, and α uses ⟨√m⟩² = 0.50. Summed over the polar modes, α is 3.16, and with a mean phonon of 40 meV the length √(ħ/2mω) is 13.8 Å. The polaron is bound by 131 meV, and its mass is 0.98.", "Holes, at a point near k = (0.22, 0.07, −0.33): the conductivity mass is 15, and α uses ⟨√m⟩² = 20. Summed over the polar modes, α is 19.61, and with a mean phonon of 40 meV the length √(ħ/2mω) is 2.2 Å. The polaron is bound by 1750 meV, and its mass is 63000. With the band's anisotropy, the coupling is taken to add to the polaron's mass as α = 21.88 would in a round band. By direction and band, the masses run from about 10 to 48 or more, so one mass stands for them only roughly. The polaron's binding and mass count as no value, since so strongly coupled a carrier may well trap itself and hop, which a large polaron's model doesn't describe."]}, "run_times": {"this_property": ["r²SCAN DFPT Γ-point phonons, permittivity and Born charges with their ground state (44 atoms, 18 k-points, further k-points of its own for the field's response): 9 s on one H100 GPU.", "r²SCAN single point with band energies, 3 runs (44 atoms, 18 k-points): from 12 s (bands at 1 k-point) to 4.3 min (bands at 393 k-points) on 16 vCPUs (Intel Xeon), summing to 7.2 min.", "Together these used 1.9 vCPU-hours and 9 s of an H100."]}}